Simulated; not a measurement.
{"film": "amorphous InGaZnO₄", "defect": "a proton", "series": "Protons in whole cells of amorphous In–Ga–Zn oxides, from film to film", "method": "Plane-wave PAW DFT in our DFT code, at the one k-point (¼, ¼, ¼) and at the film's own fixed lattice. r²SCAN found the structures, with the middle of a smooth cutoff at 330 eV in the searches and then at 540 eV. HSE06, DD-PBE0 and HISS are single points at those structures, at 510 eV. DD-PBE0 has 1/ε∞ = 0.276 of exact exchange, by the film's calculated ε∞, and HISS is a double range-separated hybrid. An even number of electrons was relaxed without spin, and then tested for a lower magnetic state in r²SCAN, but not in the hybrids. \"HSE06, relaxed\" has each structure converged again in HSE06. The search alone was at the k-point (½, ½, ½). A site is named by the metals about its O in the perfect film. The proton was relaxed from three starts on every O, and from more on the lower ones, with no anneal of the film. The hydride was relaxed in holes throughout the cell, and again about the lowest. A minimum or a hop wasn't kept if its atoms that move over 0.5 Å are 20 or more, and form a chain across the cell, and so join their own images. A glass can relax for good when it's disturbed. So at low or limiting minima the defect was undone and the film relaxed, and any gain of over 0.05 eV was added back there, and at each minimum that is nearer to that film than to the first. That test can miss a gain, so a low site may still owe some of its depth to one. It can also find a gain that a form hadn't taken, which puts that form too high. H⁻ was also searched at a few single sites of the same cell, at (¼, ¼, ¼) and with its hops. The lowest of those forms count too where, after tests for a chain and for a gain, they lie clearly under the others in r²SCAN or in a hybrid's single point. At −1, H was also searched throughout the cell as a hydroxyl beside two electrons that metals trap, mostly by drawing two metals together as the O between them made way. That search was at (¼, ¼, ¼), and passed over any form whose undoing left the glass itself lower. Each such form has its own correction for images. It had no hops, so how fast it arises is unknown. Hops between those minima were then tried in rounds, the likeliest to carry the flow first, by nudged elastic bands or from guessed saddles, and each saddle was converged and relaxed down both sides. It gets the lesser of their gains, and lies no lower than either. A converged elastic band also joins its own ends, at its top, and a low one that failed to was run longer, with twice the images. A band can step over a narrow saddle or a gain, or pass through a minimum or a hop that spans the cell, and so may join its ends too low. The search paired only minima whose O lie within 3.5 Å in the perfect film, and tried at most two hops between two O. But the film can shift two O together, so a last stage also allowed pairs whose O lie further apart, and any hop that was guessed to be low. It tried those that were likely to lower the way across, in up to six rounds. The long-range barrier is the top of the lowest way that was found from a site to its own periodic image, over the cell's lowest site, without the zero-point energy. The diffusivity D is that of one defect in equilibrium on the whole periodic network, as the mean of three axes. The search aims at the lowest way in any direction, so D is often that of one channel, which repeats from cell to cell. Rates are from harmonic transition-state theory with quantum modes and no thermal expansion, times Skodje and Truhlar's tunnelling factor for a parabolic barrier. A prefactor is one saddle's rate divided by exp(−barrier/kT), so it includes the zero-point energy, which the barrier leaves out. Every method's rate has r²SCAN's prefactor, in which any other mode within 15 cm⁻¹ of zero counts as 15. The modes are the whole cell's, at the search's settings. A site's share of the time includes its vibrations' free energy, and a rate from the lowest site counts only for that site's share. Only the sites and saddles that matter most were converged at 540 eV, and have their own hybrids and modes. The rest keep the search's energies, moved as those moved on average, though a hybrid can reorder them by a few tenths of an eV. A linear fit of ours, of the hybrids' energies to interatomic distances, then picked any further minima of charge +1 that a hybrid might put under the lowest, and up to three of those were converged too. One was passed over if it lay in another relaxed film, or if its own or a neighbour's undoing showed a gain in r²SCAN, or by that fit one of over half its depth in a hybrid. No value is the fit's. It also picked saddles to converge, where their assumed heights made a hybrid's way across seem too low or too high. A step's free energy is never taken as lower than that of either end. Where unconverged minima more than halved D in that way, the weightiest were converged too. A missed hop would make D too low, and a missed deeper site too high. A real film also has rarer and deeper sites than one cell, and other defects that trap, so fewer defects should move more slowly there. A formation energy has the Fermi level at the same method's conduction edge, with the atoms at rest, counts O from ½O₂ and H from ½H₂, and has Kumagai and Oba's correction for a charge's images, as the mean over the cell's converged structures at that charge. The level is the Fermi level at which the lowest forms that were found at the two charges tie, wherever they lie in the cell. It's counted from that edge, so one in the gap is negative. D at the edge is for the Fermi level at the conduction edge, if the proton freely becomes the cell's lowest hydride or, where that was searched, its lowest hydroxyl beside two trapped electrons, which are assumed not to move. It counts H's own three modes in each. A hydride can in fact hop, which may raise it by several decades where the (+1/−1) level is in the gap, while a lower form at −1 would lower it. In, Ga and Zn count as bonded to O within 2.65, 2.35 and 2.5 Å, and to H within 2.45, 2.2 and 2.25. A bond to O is broken or made if it passes that by 0.15 Å on both sides.", "film's_making": "The film is modelled by 8 cubic, periodic and stoichiometric cells of 168 atoms, with no surface and no hydrogen of their own. A learned potential cooled each from a melt, at 10 K/ps from 1,900 to 700 K, at no pressure. r²SCAN relaxed the cells to zero pressure, though a cube keeps a shear stress of about 1 GPa, and aged them: it put a vacancy (neutral, and +2) or a proton at each O, or a hydride beside each metal atom, relaxed, undid that and relaxed again, and kept any form that was over 0.04 eV lower with no O–O or metal–metal bond. A wider search can still find lower ones. A sputtered or ALD film isn't made so, and its structure may differ.", "known_errors": "In six cells of different compositions, r²SCAN's search went on with more starts at every O and about 70% more hops, but within its limits on which minima it pairs. That moved the barrier by at most 0.04 eV (3%), and D at 300 °C by at most 0.4 of a decade. An anneal by a learned potential, of 32 ps at up to 900 K, then led to a deeper site in two, by 0.12 and 0.18 eV (9 and 15% of the barrier, and about a decade in D), or in all six, by up to 0.5, if changes that span the cell count. In 14 cells the lowest site and the two weightiest saddles were converged again in a cell eight times as large, in r²SCAN at the lower cutoff and with no new search. The heights of 27 saddles moved by 0.12 eV (root mean square; 9% of the mean barrier), and by up to 0.3, while 1 didn't converge. None of those cells was of lowered density. Some of a site's depth in a hybrid may be a gain of the film's that r²SCAN lacks. The remaining tests were of single hops in such films. At the full cutoff and with opposite finite differences, 12 hops' r²SCAN prefactors moved by 0.08 of a decade (root mean square; 20%), but the harmonic approximation itself wasn't tested. At the same structures, 31 r²SCAN barriers differed in VASP by 0.05 eV (root mean square; 6%). Against the RPA at the same structures, 36 barriers of defects with H were on average 12% lower in r²SCAN, and 7 to 8% in HSE06 and DD-PBE0, while HISS's scattered by 12%. For 24 of bare vacancies, the root mean square difference was 5% in HSE06 and DD-PBE0, 10% in r²SCAN and 14% in HISS.", "lab_check": "For H⁺ in crystalline In₂O₃, HSE06's diffusivity at 450 °C was 6 times the measured one, within our bar of 30 times, but its activation energy was 44% (0.21 eV) too high, which misses our bar of 25%. In amorphous InGaZnO₄, HSE06's diffusivity (a geometric mean of eight cells) was off from four measured ones by a factor of 12 (from the logarithms' root mean square), within the bar of 30, being about 12 times too low at 100 °C and 19 times too high at 400. Its activation energy was 54% (0.44 eV) over the slope through those four, which misses the bar of 25%, and the other methods' were 46 to 68% over. The search was widened after the first comparison, in which HSE06 had a factor of 14 and 61%. The four are from one study, by way of a later paper's figure, of films rich in H whose ratio we took to be 1:1:1, and don't lie on one line: deuterium's slope up to 200 °C is 0.89 eV, and H's from 300 °C is 1.29. In crystalline ZnO, where we set no bar as measured slopes disagree, HSE06's diffusivity at 300 °C was about 85 times two measured ones, which traps may lower. Models of films' anneals and transistors' drift that were built on like calculations have missed their tests against measurements.", "cell": {"name": "cell 3", "atoms": "In24 Ga24 Zn24 O96", "side_Å": 12.92, "film's_density_g/cm³": 5.84, "defects_per_cm³": "5e+20"}, "search": "432 relaxations and 361 tried hops (1 of them in the last stage) gave 326 minima and 273 saddles that were kept. Of those, 7 sites and 13 tops were converged at 540 eV and kept, which in r²SCAN at 300 °C have 98% of the defect's time and 59% of the resistance. The main ones are given.", "lowest_sites": [{"site": "O 118 (In2Ga)", "hydrogen": [{"nearest_O_Å": 1.013, "next_O_Å": 1.52, "between_those_O_Å": 2.53, "nearest_O's_metals": "Ga at 1.89 Å (5 O), In at 2.08 Å (5 O)", "Bader_charge_e": 0.64}], "film's_change": {"furthest_move": "Zn by 1.08 Å", "move_over_0.5_Å": "2 Zn, 5 O and 2 In", "bonds_broken": "2 In–O, 1 Ga–O and 4 Zn–O", "bonds_made": "1 Ga–O and 4 Zn–O"}, "over_the_lowest_eV": {"r²SCAN": 0.0, "HSE06": 0.0, "DD-PBE0": 0.0, "HISS": 0.0, "HSE06, relaxed": 0.0}, "share_of_the_defect's_time_in_r²SCAN": {"100 °C": "77%", "400 °C": "38%"}}, {"site": "O 130 (InGa2)", "hydrogen": [{"nearest_O_Å": 0.992, "next_O_Å": 1.67, "between_those_O_Å": 2.63, "nearest_O's_metals": "Ga at 1.88 Å (4 O), In at 2.23 Å (6 O)", "Bader_charge_e": 0.63}], "film's_change": {"furthest_move": "O by 1.33 Å", "move_over_0.5_Å": "6 O and 4 Zn", "bonds_broken": "2 In–O, 2 Ga–O and 5 Zn–O", "bonds_made": "1 In–O, 1 Ga–O and 5 Zn–O"}, "over_the_lowest_eV": {"r²SCAN": 0.08, "HSE06": 0.08, "DD-PBE0": 0.07, "HISS": 0.04, "HSE06, relaxed": 0.07}, "share_of_the_defect's_time_in_r²SCAN": {"100 °C": "12%", "400 °C": "20%"}}], "lowest_way_across_in_r²SCAN": {"steps": 28, "sites": "O 75 (InGaZn2), O 154 (In2Zn2), O 105 (In2GaZn), O 87 (In2Ga), O 103 (InGaZn), O 88 (InGaZn2), O 152 (GaZn2), O 146 (InGaZn), O 155 (In2Ga), O 85 (InGaZn), O 129 (In2Ga), O 141 (InGaZn), O 75 (InGaZn2)"}, "limiting_steps": [{"step": "the proton moves to another O", "top": "a saddle", "sites": ["In2Ga", "InGaZn"], "H_moves_Å": 1.94, "film's_change": {"furthest_move": "O by 0.64 Å", "move_over_0.5_Å": "1 O", "bonds_made": "1 Ga–O"}, "hydrogen": [{"nearest_O_Å": 1.12, "next_O_Å": 1.38, "between_those_O_Å": 2.42, "nearest_O's_metals": "Ga at 1.93 Å (4 O), Zn at 2.11 Å (5 O), In at 2.12 Å (5 O)", "Bader_charge_e": 0.62}], "atoms_within_3.5_Å_of_the_moving_H_xyz": "H 0.00 0.00 0.00; O 0.17 1.10 0.16; O 0.09 -1.13 -0.79; Ga -0.16 1.17 -1.75; O 0.46 -1.25 2.05; In 1.61 -1.82 0.30; O -1.74 0.20 -1.96; In 2.05 1.79 0.86; O 2.83 -0.22 1.25; Zn -0.58 3.01 0.65; In -1.24 -1.92 -2.22; O 1.35 0.95 -2.74; Ga -1.21 -1.44 2.70; O -0.61 3.01 -1.58", "imaginary_wavenumber_cm⁻¹": 704, "over_the_lowest_site_eV": {"r²SCAN": 1.4, "HSE06": 1.65, "DD-PBE0": 1.68, "HISS": 1.89, "HSE06, relaxed": 1.65}, "prefactor_from_r²SCAN's_lowest_site_THz": {"100 °C": 560.0, "200 °C": 240.0, "300 °C": 150.0, "400 °C": 110.0}, "share_of_the_network's_resistance_in_r²SCAN": {"100 °C": "5%", "400 °C": "13%"}}, {"step": "the proton moves to another O", "top": "a saddle", "sites": ["InGaZn", "InGaZn2"], "H_moves_Å": 2.15, "film's_change": {"furthest_move": "Zn by 0.47 Å"}, "hydrogen": [{"nearest_O_Å": 1.147, "next_O_Å": 1.33, "between_those_O_Å": 2.47, "nearest_O's_metals": "Ga at 1.96 Å (5 O), Zn at 2.08 Å (5 O), In at 2.28 Å (5 O)", "Bader_charge_e": 0.6}], "atoms_within_3.5_Å_of_the_moving_H_xyz": "H 0.00 0.00 0.00; O 0.83 -0.18 0.77; O -1.04 0.36 -0.74; Zn 1.53 1.42 -0.36; Ga -0.45 -0.52 2.21; Ga -1.19 -1.30 -1.60; Zn -2.05 1.46 0.51; O -0.93 1.59 2.11; O -0.70 -2.74 -0.62; O 0.37 2.67 -1.28; O -0.21 -0.64 -3.03; O -2.14 -1.27 1.86; O 0.07 -2.42 2.23; In -0.86 1.50 -2.80; In 2.98 -0.80 1.25; O 2.51 0.74 -2.09; Zn 1.13 -3.19 -0.54", "imaginary_wavenumber_cm⁻¹": 650, "over_the_lowest_site_eV": {"r²SCAN": 1.48, "HSE06": 1.73, "DD-PBE0": 1.77, "HISS": 1.99, "HSE06, relaxed": 1.73}, "prefactor_from_r²SCAN's_lowest_site_THz": {"100 °C": 1300.0, "200 °C": 510.0, "300 °C": 300.0, "400 °C": 220.0}, "share_of_the_network's_resistance_in_r²SCAN": {"100 °C": "11%", "400 °C": "8%"}, "sets_the_barrier_in": ["r²SCAN"]}, {"step": "the proton moves to another O", "top": "a saddle", "sites": ["In2Zn", "InGa2"], "H_moves_Å": 1.49, "film's_change": {"furthest_move": "Zn by 0.43 Å", "bonds_broken": "1 Ga–O"}, "hydrogen": [{"nearest_O_Å": 1.186, "next_O_Å": 1.31, "between_those_O_Å": 2.47, "nearest_O's_metals": "Ga at 1.88 Å (4 O), Ga at 1.93 Å (4 O), In at 2.39 Å (6 O)", "Bader_charge_e": 0.61}], "atoms_within_3.5_Å_of_the_moving_H_xyz": "H 0.00 0.00 0.00; O -0.45 1.02 0.40; O 0.78 -1.00 -0.31; Ga -0.53 1.87 -1.28; Ga 1.11 1.55 1.40; In 0.36 -1.73 1.68; O -1.62 -1.15 1.72; Zn 2.37 0.19 -1.17; O 0.98 1.14 -2.20; O 1.07 0.14 2.59; O 2.54 1.38 0.29; In 0.30 -2.71 -1.44; O -2.01 1.19 -2.04; In -2.33 0.98 1.88", "over_the_lowest_site_eV": {"r²SCAN": 1.56, "HSE06": 1.82, "DD-PBE0": 1.86, "HISS": 2.1, "HSE06, relaxed": 1.8}, "share_of_the_network's_resistance_in_r²SCAN": {"100 °C": "10%", "400 °C": "9%"}}, {"step": "the film rearranges about the defect", "top": "a saddle", "sites": ["In2Zn2"], "H_moves_Å": 0.43, "film's_change": {"furthest_move": "Zn by 1.86 Å", "move_over_0.5_Å": "2 Zn and 1 O", "bonds_broken": "1 Ga–O and 5 Zn–O", "bonds_made": "1 Ga–O and 3 Zn–O"}, "hydrogen": [{"nearest_O_Å": 0.98, "next_O_Å": 1.76, "between_those_O_Å": 2.68, "nearest_O's_metals": "In at 2.17 Å (5 O), In at 2.20 Å (6 O), Zn at 2.36 Å (5 O)", "Bader_charge_e": 0.56}], "atoms_within_3.5_Å_of_the_moving_H_xyz": "H 0.00 0.00 0.00; O 0.68 -0.67 -0.21; O -0.59 1.62 0.37; Zn 0.70 1.30 -1.51; Zn -2.02 0.26 0.69; In 1.00 -1.27 1.87; O -2.11 -1.02 -0.93; In -0.40 -2.44 -0.86; O -1.23 -0.82 2.19; Ga 0.92 2.01 1.45; O 2.01 0.58 2.05; O 1.98 2.16 -0.13; O -0.19 0.30 -2.95; Zn 3.12 0.62 0.07; O -0.29 -3.04 1.15; Ga -1.96 -0.24 -2.67", "imaginary_wavenumber_cm⁻¹": 60, "over_the_lowest_site_eV": {"r²SCAN": 1.48, "HSE06": 1.68, "DD-PBE0": 1.71, "HISS": 1.95, "HSE06, relaxed": 1.67}, "prefactor_from_r²SCAN's_lowest_site_THz": {"100 °C": 130.0, "200 °C": 110.0, "300 °C": 100.0, "400 °C": 100.0}, "share_of_the_network's_resistance_in_r²SCAN": {"100 °C": "1%", "400 °C": "3%"}, "sets_the_barrier_in": ["HSE06", "DD-PBE0", "HSE06, relaxed"]}, {"step": "the proton turns on its O", "top": "a saddle", "sites": ["InGaZn"], "H_moves_Å": 1.67, "film's_change": {"furthest_move": "O by 0.35 Å"}, "hydrogen": [{"nearest_O_Å": 0.966, "next_O_Å": 2.56, "between_those_O_Å": 3.24, "nearest_O's_metals": "Ga at 1.84 Å (4 O), In at 2.06 Å (5 O)", "Bader_charge_e": 0.62}], "atoms_within_3.5_Å_of_the_moving_H_xyz": "H 0.00 0.00 0.00; O -0.87 0.11 -0.41; Ga -0.93 -0.44 -2.16; O 0.54 -0.06 2.50; O 0.36 -2.52 0.40; O 1.85 1.62 -0.81; In -2.23 1.17 0.71; O 0.74 -1.25 -2.20; Zn 1.66 -1.42 1.77; O -0.30 2.52 1.19; In 2.53 -0.13 -1.59; Zn 0.51 2.95 -0.67; O 2.89 -1.20 0.21; Ga -1.00 -2.91 1.50; In 1.20 1.93 2.66", "imaginary_wavenumber_cm⁻¹": 272, "over_the_lowest_site_eV": {"r²SCAN": 1.53, "HSE06": 1.73, "DD-PBE0": 1.75, "HISS": 1.9, "HSE06, relaxed": 1.74}, "prefactor_from_r²SCAN's_lowest_site_THz": {"100 °C": 64.0, "200 °C": 62.0, "300 °C": 63.0, "400 °C": 66.0}, "share_of_the_network's_resistance_in_r²SCAN": {"100 °C": "0%", "400 °C": "1%"}, "sets_the_barrier_in": ["HISS"]}], "long-range_barrier_eV": {"r²SCAN": 1.48, "HSE06": 1.68, "DD-PBE0": 1.71, "HISS": 1.9, "HSE06, relaxed": 1.67}, "its_range_across_methods": {"eV": 0.42, "percent_of_their_mean": 25}, "that_barrier_plus_the_lowest_site's_formation_energy_eV": {"r²SCAN": 0.07, "HSE06": 0.3, "DD-PBE0": 0.72, "HISS": 0.76, "HSE06, relaxed": 0.34}, "level_(+1/−1)_between_the_lowest_forms,_with_H⁻_alone_at_−1,_from_the_conduction_edge_eV": {"r²SCAN": 1.01, "HSE06": 0.86, "DD-PBE0": 0.44, "HISS": 0.43, "HSE06, relaxed": 0.83}, "that_level_with_the_lower_of_H⁻_and_a_hydroxyl_beside_two_trapped_electrons_eV": {"r²SCAN": 0.65, "HSE06": 0.51, "DD-PBE0": 0.12, "HISS": 0.23, "HSE06, relaxed": 0.48}, "methods_agree_on_that_one's_sign": true, "diffusivity": {"100 °C": {"log10_of_D_in_cm²/s": {"r²SCAN": -19.5, "HSE06": -22.4, "DD-PBE0": -22.8, "HISS": -25.8, "HSE06, relaxed": -22.4}, "range_in_decades": 6.3, "log10_of_D_at_the_edge": "the same", "proton's_over_deuteron's_in_r²SCAN": 1.8}, "200 °C": {"log10_of_D_in_cm²/s": {"r²SCAN": -15.6, "HSE06": -17.9, "DD-PBE0": -18.3, "HISS": -20.6, "HSE06, relaxed": -17.9}, "range_in_decades": 4.9, "log10_of_D_at_the_edge": "the same", "proton's_over_deuteron's_in_r²SCAN": 1.7}, "300 °C": {"log10_of_D_in_cm²/s": {"r²SCAN": -13.2, "HSE06": -15.0, "DD-PBE0": -15.3, "HISS": -17.2, "HSE06, relaxed": -15.0}, "range_in_decades": 4.0, "log10_of_D_at_the_edge": "the same", "proton's_over_deuteron's_in_r²SCAN": 1.6}, "400 °C": {"log10_of_D_in_cm²/s": {"r²SCAN": -11.5, "HSE06": -13.0, "DD-PBE0": -13.2, "HISS": -14.8, "HSE06, relaxed": -13.0}, "range_in_decades": 3.4, "log10_of_D_at_the_edge": "the same", "proton's_over_deuteron's_in_r²SCAN": 1.5}}, "Arrhenius_fit_of_D": {"activation_energy_eV": {"r²SCAN": 1.33, "HSE06": 1.56, "DD-PBE0": 1.6, "HISS": 1.82, "HSE06, relaxed": 1.56}, "log10_of_D0_in_cm²/s": {"r²SCAN": -1.4, "HSE06": -1.3, "DD-PBE0": -1.3, "HISS": -1.2, "HSE06, relaxed": -1.3}}, "notes": ["The defect was undone at 75 minima of charge +1, and the film gained under 0.05 eV at each.", "At 1 of these sites and saddles the modes failed, or didn't suit a minimum or a saddle, so the others' stand in."], "run_times": ["rough r²SCAN relaxations of a search, in our DFT code, 11 runs (168 atoms): 42 to 131 s each on 4 vCPUs (AMD EPYC).", "rough r²SCAN searches for saddles, from guesses or nudged elastic bands, with their descents, in our DFT code, 29 runs (169 atoms): 656 to 2,032 s each on 4 vCPUs (AMD EPYC).", "rough r²SCAN searches for saddles, from guesses or nudged elastic bands, with their descents, in our DFT code, 91 runs (169 atoms): 19 to 100 s each on one H200.", "rough r²SCAN relaxations of a search, in our DFT code, 70 runs (168 atoms): 8 to 20 s each on one H200.", "rough r²SCAN searches for saddles, from guesses or nudged elastic bands, with their descents, in our DFT code (169 atoms): 720 s on 8 vCPUs (Intel Xeon).", "r²SCAN relaxation and single point, in our DFT code, 7 runs (169 atoms): 13 to 21 s each on one H200.", "single points in HSE06, DD-PBE0, HISS, with the search for lower states, in our DFT code, 19 runs (169 atoms): 37 to 74 s each on one H200.", "HSE06 relaxation and single point, in our DFT code, 7 runs (169 atoms): 21 to 33 s each on one H200.", "the whole cell's rough r²SCAN force constants, by finite differences, in our DFT code, 19 runs (169 atoms): 122 to 164 s each on one H200.", "r²SCAN saddle search and single point, in our DFT code, 12 runs (169 atoms): 14 to 19 s each on one H200.", "HSE06 saddle search and single point, in our DFT code, 12 runs (169 atoms): 26 to 64 s each on one H200.", "the molecule H₂ in each method, in our DFT code (2 atoms): 114 s on 8 vCPUs (AMD EPYC).", "r²SCAN saddle search and single point, in our DFT code (169 atoms): 715 s on 8 vCPUs (Intel Xeon).", "single points in HSE06, DD-PBE0, HISS, with the search for lower states, in our DFT code (169 atoms): 43 s on one H100.", "HSE06 saddle search and single point, in our DFT code (169 atoms): 28 s on one H100.", "the whole cell's rough r²SCAN force constants, by finite differences, in our DFT code (169 atoms): 188 s on one H100."]}